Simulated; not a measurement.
{"formula": "La2H4Po", "space_group": "R-3m", "property": "relaxed structure and formation energy", "method": {"name": "r²SCAN", "program": "our DFT code", "known_error": "On compounds other than oxides and halides in our tests, it missed measured formation enthalpies by 0.06 eV per atom and volumes by 1.6% on average."}, "notes": ["A learned potential took the relaxation's first steps, and DFT finished it. No distortion of lower symmetry was looked for, except any that an order of spins or orbitals brings, so the crystal may be unstable against one.", "The values with spin–orbit coupling rest on a further run, with no atom moved. All the others leave it out. In our tests on six compounds, our DFT code and VASP differed by 0.01 eV per atom on average in the coupling's effect on the formation energy.", "The hull is built from a list of measured and predicted phases of these elements, in the same method. Most of those were relaxed by a learned potential and then loosely by DFT, which in a few left the potential's cell as it was.", "Without spin–orbit coupling, which lowers free atoms of Tl, Pb, Bi and Po, the cohesive energy is too high.", "The density takes Po's mass number as 209.", "The formation energy leaves out zero-point energy, which matters with so much hydrogen.", "A label such as H1 counts that element's sites, in the structure's order.", "Our list of phases has no other structure of this formula, so none was compared.", "Nearly all the compounds of Po from which the hull is built are copies of like elements' compounds, so a missing competing phase is likelier than usual.", "Polonium has no stable isotope, so this crystal is radioactive.", "Without spin–orbit coupling, the gap in r²SCAN of a compound of Pb, Bi or Po can be far wider than the real one, as it is in PbTe and Bi₂Te₃.", "With spin–orbit coupling a gap in r²SCAN is usually too narrow, so it needn't be nearer the real one than the gap without."], "values": {"formation_energy_eV_per_atom": -0.943, "energy_above_hull_meV_per_atom": 2, "cohesive_energy_eV_per_atom": 3.71, "band_gap_eV": 1.84, "gap_is_direct": false, "least_direct_gap_eV": 2.16, "density_g_per_cm3": 6.74, "volume_Å3_per_atom": 17.27, "magnetic_order": "none", "formation_energy_with_spin_orbit_eV_per_atom": -0.916, "band_gap_with_spin_orbit_eV": 1.31, "least_direct_gap_with_spin_orbit_eV": 1.59, "dimensions_of_bonding": 3, "is_polar": false, "nearest_neighbours_Å": {"La–H": 2.4, "H–Po": 3.33}, "neighbours": {"La": "7 H (3 at 2.40, 1 at 2.44 and 3 at 2.59 Å) and 3 Po at 3.35 Å", "H1": "4 La (1 at 2.44 and 3 at 2.59 Å) and 1 Po at 3.33 Å", "H2": "3 La at 2.40 Å and 3 Po at 3.46 Å", "Po": "8 H (2 at 3.33 and 6 at 3.46 Å) and 6 La at 3.35 Å"}, "lowest_mixture_of_other_formulas": [{"formula": "LaH3", "space_group": "P6_3cm", "share_of_atoms": 0.571, "formation_energy_eV_per_atom": -0.683, "structure_is_by_analogy": true}, {"formula": "LaHPo", "space_group": "P-6m2", "share_of_atoms": 0.429, "formation_energy_eV_per_atom": -1.294, "structure_is_by_analogy": true}], "energy_above_that_mixture_meV_per_atom": 2}, "structure": {"cell": {"a": 4.146, "c": 24.352}, "sites": [["La", "6c", 0, 0, 0.2371], ["H", "6c", 0, 0, 0.1369], ["H", "6c", 0, 0, 0.4361], ["Po", "3a", 0, 0, 0]], "relaxed_in": "r²SCAN", "before_relaxation": {"source": "a guess, made by putting other elements into another crystal's structure, with its cell estimated from like compounds, by learned potentials and a fit to DFT's volumes", "space_group": "R-3m", "cell": {"a": 4.151, "c": 24.419}, "sites": [["La", "6c", 0, 0, 0.2371], ["H", "6c", 0, 0, 0.1371], ["H", "6c", 0, 0, 0.4348], ["Po", "3a", 0, 0, 0]]}}, "notes_on_the_results": {"notes": ["Through its 7 H, La shares faces with 3 Po, edges with 9 La, and corners with 4 Po. Through its 8 H, Po shares faces with 6 La, edges with 6 Po, and corners with 8 La.", "The formation energy is relative to double hcp La, H₂ molecules and simple cubic Po.", "The relaxed crystal is itself among the listed phases, one built by analogy with a form of La₂H₄Te.", "No moments survive from a start with parallel spins.", "The band gap is indirect, from a point near k = (0.03, 0.01, 1.5) to a point near k = (0.2, 0.2, 0). The least direct gap lies at Γ. Here k is in the reciprocal axes of the conventional cell."]}, "run_times": {"relaxation_and_ground_state": ["The learned potential PET-MAD, first guess at the structure, which DFT may not use (7 atoms): 17 s on 4 vCPUs (Intel Xeon).", "Our DFT code, r²SCAN single point, 3 runs (7 atoms): from 4 s (50 k-points) to 10 s (392 k-points) on 4 vCPUs (Intel Xeon), summing to 23 s.", "Our DFT code, r²SCAN relaxation (7 atoms, 100 k-points, 6 steps): 20 s on 4 vCPUs (Intel Xeon).", "Our DFT code, r²SCAN single point with band energies, 3 runs (7 atoms, 100 k-points): from 3 s (bands at 15 k-points) to 8 s (bands at 51 k-points) on 4 vCPUs (Intel Xeon), summing to 17 s.", "Our DFT code, r²SCAN+SOC single point with band energies (7 atoms, 50 k-points, bands at 12 k-points): 24 s on 4 vCPUs (Intel Xeon).", "Our DFT code, r²SCAN+SOC single point with band energies (7 atoms, 50 k-points, with a search for the band edges over many further k-points): 36 s on 16 vCPUs (Intel Xeon).", "Together these used 16 vCPU-minutes."]}}